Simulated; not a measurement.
{"formula": "ZnGaVO4", "space_group": "C2/m", "property": "Bader charges", "method": {"name": "r²SCAN+U (U = 1 eV on V), with Bader's analysis of the density", "program": "our DFT code", "known_error": "In our tests on over 100 crystals, our DFT code's and VASP's mean charges of an element differed by 0.01 e in the median, and by about 0.3 e at most, in perchlorates, where our DFT code's match a calculation with all the electrons."}, "notes": ["A Bader charge is not an oxidation state: in a salt it's usually smaller, and in an alloy it also counts how the atoms share the space.", "Our own script averages the atoms' charges, and gives any maximum of the density on a bond between two like atoms of a non-metal or metalloid to those atoms.", "The remaining notes are on the crystal's structure and ground state.", "In our tests on oxides, the gap in r²SCAN with a U missed measured ones by 0.5 eV on average, and was about as often too wide as too narrow.", "r²SCAN+U can choose the wrong magnetic order, or give one to a crystal that really has none.", "With a U, an order of the d orbitals can distort a crystal far more than it really does."], "values": {"mean_charges_e": {"Zn": 1.34, "Ga": 1.98, "V": 1.94, "O": -1.31}, "mean_basin_volumes_Å3": {"Zn": 10.8, "Ga": 6.9, "V": 7.8, "O": 12.0}}, "structure": {"cell": {"a": 10.323, "b": 5.893, "c": 5.875, "beta": 124.44}, "sites": [["Zn", "4i", 0.3759, 0, 0.6259], ["Ga", "2a", 0, 0, 0], ["Ga", "2c", 0, 0, 0.5], ["V", "4e", 0.25, 0.25, 0], ["O", "4i", 0.2347, 0, 0.7538], ["O", "4i", 0.2376, 0, 0.2171], ["O", "8j", 0.0087, 0.2259, 0.7594]], "relaxed_in": "r²SCAN+U (U = 1 eV on V)", "starting_structure": "a calculated one from the Alexandria database"}, "ground_state": {"method": "r²SCAN+U", "program": "our DFT code", "energy_above_hull_meV_per_atom": 16, "magnetic_order": "antiferromagnetic"}, "notes_on_the_results": {"notes": ["The remaining notes are on the crystal's structure and ground state.", "The crystal's structure is within 0.1 Å of space group Imma.", "The crystal's relaxation began in space group Imma with 14 atoms in the primitive cell, and didn't keep that symmetry."]}, "run_times": {"this_property": ["Our DFT code, r²SCAN+U single point with Bader charges (28 atoms, 140 k-points, spin-polarised): 78 s on 16 vCPUs (AMD EPYC)."]}}